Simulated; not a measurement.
{"material": "amorphous BaTiO₃ on 4H-SiC", "family": "amorphous insulators on GaN and silicon carbide", "design": {"channel": "4H-SiC", "host": "Ba", "guest": "Ti", "share": 0.5, "nitrogen": 0}, "what": "one cell of amorphous BaTiO₃", "formula": "Ba20Ti20O60", "method": "Quenched from the melt with the learned potential PET-MAD, which also gave the vibrations, and relaxed with its cell in r²SCAN (our DFT code). The gap with vibrations is from one snapshot, so its difference from the gap at rest is noisy. A gap is at Γ. It passes over one filled level for every 20 anions, and up to as many empty ones that are spread over fewer than ten atoms. The optical permittivity is from r²SCAN in VASP.", "check_against_measurements": {"summary": "Barriers for holes were compared with 18 photoemission values from three groups, mostly of simple oxides on GaN. A change of insulator within one group's values was 0.63 eV off, against 1.03 eV for predicting no change, but among the metal oxides alone it was hardly better than predicting no change. Barriers for electrons failed the same check (1.6 eV off, no better than no change), and oxynitrides, the interface's own dipole and the other properties are unchecked.", "properties": {"barrier for holes": {"bar": "missed, with an error in a change of 0.63 eV, where 0.5 was allowed and predicting no change gives 1.03", "least_change_taken_as_resolved": "0.65 eV"}}, "failed": {"barrier for electrons": "an error in a change of 1.63 eV, against a bar of 0.50 and 1.60 for predicting no change"}}, "known_limit": "Against 12 measured cases on GaN and SiC, ten of this method's conduction edges were within about 0.8 eV, as often high as low. MgO's was about 3 eV too low, and that of an oxide of Al and Ti 1.5 eV too high. So a change in the barrier for electrons between insulators was no better than predicting none.", "caveats": ["By our own rule, a cell is partly crystallised if its cations' strongest Bragg peak is over half a perfect crystal's. Glassy ones have 0.15 to 0.4 of it, and some lie between.", "The hybrid's gaps of these glasses can miss those of real films by about 2 eV either way. Silica's is 9.9 eV against a measured 8.9 (Afanas'ev and Stesmans, 2000), and MgO's barriers on GaN are 2.3 eV for holes and 0.1 for electrons, against a measured 1.2 and 2.8 (Supardan and colleagues, 2019)."], "quench_ps": 13.8, "partly_crystallised": false, "density_g_cm3": 4.327, "optical_permittivity_zz": 3.362, "gap_ev": {"r2scan": 4.184, "hse06": 5.164, "dielectric_dependent_pbe0": 6.393, "dielectric_dependent_pbe0_with_vibrations": 6.02}, "cations": {"Ba": {"anions_around": 6.85, "median_bond_angstrom": 2.763}, "Ti": {"anions_around": 4.4, "median_bond_angstrom": 1.857}}, "largest_force_left_ev_angstrom": 0.057, "structure_from_learned_potential": {"lattice_angstrom": [[12.245, 0.0, 0.0], [0.0, 12.245, 0.0], [0.0, 0.0, 12.245]], "sites_fractional": [["Ba", 0.7104, 0.0569, 0.0696], ["O", 0.1916, 0.6501, 0.2831], ["O", 0.8036, 0.6767, 0.8652], ["Ti", 0.902, 0.3712, 0.3339], ["Ba", 0.6489, 0.2019, 0.4515], ["Ti", 0.5788, 0.5711, 0.187], ["Ti", 0.0351, 0.2106, 0.1581], ["Ba", 0.3246, 0.0815, 0.42], ["O", 0.9923, 0.822, 0.8022], ["O", 0.056, 0.8302, 0.2088], ["O", 0.7785, 0.2668, 0.0732], ["Ba", 0.6159, 0.6789, 0.7479], ["O", 0.6714, 0.8921, 0.2157], ["Ti", 0.7291, 0.9972, 0.6785], ["O", 0.3702, 0.9749, 0.9056], ["Ti", 0.7561, 0.2155, 0.7814], ["Ba", 0.4656, 0.1301, 0.7552], ["O", 0.4576, 0.6744, 0.2054], ["Ba", 0.4598, 0.9042, 0.1906], ["Ti", 0.9172, 0.6988, 0.778], ["O", 0.11, 0.9657, 0.0237], ["O", 0.2449, 0.4891, 0.7783], ["Ti", 0.4773, 0.8789, 0.8865], ["O", 0.1989, 0.7117, 0.7095], ["Ti", 0.4311, 0.4, 0.3307], ["Ba", 0.1639, 0.8924, 0.6215], ["O", 0.6117, 0.4278, 0.1258], ["O", 0.7554, 0.201, 0.6402], ["Ti", 0.5115, 0.8865, 0.5729], ["Ba", 0.9235, 0.3911, 0.9712], ["Ba", 0.1998, 0.4503, 0.1663], ["O", 0.9356, 0.2744, 0.4336], ["Ti", 0.0098, 0.9494, 0.1276], ["O", 0.2807, 0.8593, 0.3176], ["Ba", 0.9708, 0.0372, 0.8638], ["Ba", 0.9579, 0.0618, 0.4279], ["O", 0.5358, 0.7418, 0.5548], ["Ba", 0.3414, 0.3964, 0.6052], ["O", 0.0151, 0.1897, 0.0176], ["O", 0.1139, 0.5291, 0.5835], ["Ba", 0.933, 0.3857, 0.6195], ["O", 0.9923, 0.8465, 0.5088], ["O", 0.3801, 0.0961, 0.2103], ["O", 0.9983, 0.0727, 0.2181], ["O", 0.7728, 0.8094, 0.4448], ["Ti", 0.1814, 0.1603, 0.6646], ["Ti", 0.4069, 0.668, 0.0523], ["O", 0.1226, 0.2944, 0.7166], ["O", 0.5845, 0.8979, 0.9863], ["O", 0.1333, 0.3829, 0.9638], ["O", 0.5134, 0.4879, 0.7383], ["O", 0.8771, 0.6931, 0.6278], ["Ti", 0.455, 0.2161, 0.1789], ["O", 0.7417, 0.0665, 0.8197], ["O", 0.8858, 0.2716, 0.8118], ["Ti", 0.8569, 0.8332, 0.5672], ["Ba", 0.7127, 0.5893, 0.4439], ["O", 0.1661, 0.0543, 0.7661], ["O", 0.755, 0.0389, 0.3697], ["O", 0.5304, 0.3069, 0.601], ["O", 0.3311, 0.5515, 0.0315], ["O", 0.5158, 0.8832, 0.7418], ["O", 0.3176, 0.2784, 0.8498], ["O", 0.6037, 0.0237, 0.6021], ["O", 0.8588, 0.9912, 0.6052], ["O", 0.7006, 0.6314, 0.2238], ["Ti", 0.1414, 0.5805, 0.7159], ["O", 0.6362, 0.3024, 0.8151], ["Ba", 0.7442, 0.7585, 0.0551], ["Ba", 0.4776, 0.4104, 0.9488], ["O", 0.3196, 0.1833, 0.6204], ["Ba", 0.255, 0.1301, 0.0043], ["O", 0.54, 0.5076, 0.3324], ["Ba", 0.0394, 0.6532, 0.4316], ["O", 0.4148, 0.7444, 0.9149], ["O", 0.1741, 0.2308, 0.1785], ["O", 0.3921, 0.3631, 0.1902], ["Ti", 0.2014, 0.7825, 0.2229], ["O", 0.3722, 0.9174, 0.5574], ["O", 0.4537, 0.2613, 0.3724], ["Ti", 0.1977, 0.3591, 0.8371], ["O", 0.7206, 0.4648, 0.6212], ["O", 0.7544, 0.3517, 0.3086], ["O", 0.4638, 0.2096, 0.0357], ["O", 0.01, 0.5762, 0.7948], ["Ti", 0.6099, 0.3916, 0.6873], ["O", 0.5541, 0.6151, 0.0359], ["O", 0.98, 0.3526, 0.2028], ["Ba", 0.3872, 0.6785, 0.4052], ["O", 0.3245, 0.4652, 0.4028], ["O", 0.2895, 0.7757, 0.0988], ["Ba", 0.204, 0.8148, 0.9059], ["O", 0.5464, 0.9216, 0.4109], ["O", 0.1335, 0.0973, 0.5412], ["O", 0.6065, 0.1967, 0.2108], ["Ti", 0.692, 0.3158, 0.1755], ["O", 0.7371, 0.8519, 0.6842], ["O", 0.9084, 0.4997, 0.4031], ["Ti", 0.6884, 0.9129, 0.3594], ["O", 0.8845, 0.9333, 0.0538]]}, "structure_after_r2scan": {"lattice_angstrom": [[12.595, -0.055, 0.239], [-0.055, 12.262, -0.209], [0.239, -0.209, 11.597]], "sites_fractional": [["Ba", 0.7243, 0.0478, 0.0882], ["O", 0.1883, 0.6454, 0.2749], ["O", 0.8179, 0.6337, 0.8718], ["Ti", 0.8877, 0.3757, 0.3272], ["Ba", 0.6293, 0.181, 0.4611], ["Ti", 0.5743, 0.5766, 0.1891], ["Ti", 0.0247, 0.2104, 0.1631], ["Ba", 0.2612, 0.1968, 0.3708], ["O", 0.991, 0.8035, 0.8231], ["O", 0.0636, 0.8287, 0.2168], ["O", 0.766, 0.2721, 0.0787], ["Ba", 0.6174, 0.6615, 0.7681], ["O", 0.6788, 0.8706, 0.22], ["Ti", 0.7102, 0.9624, 0.7225], ["O", 0.3652, 0.9636, 0.8982], ["Ti", 0.7674, 0.2109, 0.7785], ["Ba", 0.4371, 0.1142, 0.7424], ["O", 0.4596, 0.6824, 0.2079], ["Ba", 0.4598, 0.9035, 0.2233], ["Ti", 0.9217, 0.684, 0.7769], ["O", 0.1112, 0.9606, 0.0197], ["O", 0.2469, 0.508, 0.7476], ["Ti", 0.4811, 0.8811, 0.8999], ["O", 0.1963, 0.7245, 0.6531], ["Ti", 0.4417, 0.4023, 0.3081], ["Ba", 0.1952, 0.9144, 0.5601], ["O", 0.5763, 0.4174, 0.1578], ["O", 0.7593, 0.2423, 0.6313], ["Ti", 0.5251, 0.8819, 0.5814], ["Ba", 0.9175, 0.3853, 0.9634], ["Ba", 0.198, 0.4512, 0.1666], ["O", 0.9448, 0.2869, 0.4211], ["Ti", 0.0142, 0.9449, 0.1335], ["O", 0.273, 0.8447, 0.3423], ["Ba", 0.9712, 0.0222, 0.8522], ["Ba", 0.9307, 0.0791, 0.4569], ["O", 0.5341, 0.7341, 0.568], ["Ba", 0.3837, 0.3962, 0.6041], ["O", 0.016, 0.1834, 0.0158], ["O", 0.1129, 0.5305, 0.5409], ["Ba", 0.9308, 0.4055, 0.6151], ["O", 0.9921, 0.8686, 0.5209], ["O", 0.3686, 0.0921, 0.1999], ["O", 0.9965, 0.0726, 0.2287], ["O", 0.7823, 0.8165, 0.4558], ["Ti", 0.1734, 0.1787, 0.6608], ["Ti", 0.4125, 0.6677, 0.0504], ["O", 0.1142, 0.3118, 0.7194], ["O", 0.5688, 0.9041, 0.0156], ["O", 0.1223, 0.4142, 0.9613], ["O", 0.5318, 0.4729, 0.7486], ["O", 0.893, 0.6876, 0.6166], ["Ti", 0.454, 0.1952, 0.1447], ["O", 0.7314, 0.0682, 0.8392], ["O", 0.9005, 0.2366, 0.8063], ["Ti", 0.8646, 0.8364, 0.5854], ["Ba", 0.7037, 0.6015, 0.4498], ["O", 0.1731, 0.0673, 0.7595], ["O", 0.7537, 0.0404, 0.3507], ["O", 0.542, 0.2776, 0.6404], ["O", 0.3419, 0.5472, 0.0339], ["O", 0.5602, 0.889, 0.7621], ["O", 0.3047, 0.3006, 0.8457], ["O", 0.6256, 0.0088, 0.6091], ["O", 0.8416, 0.9869, 0.6416], ["O", 0.7016, 0.6217, 0.2171], ["Ti", 0.146, 0.5893, 0.6743], ["O", 0.6889, 0.3295, 0.8368], ["Ba", 0.7535, 0.7507, 0.0499], ["Ba", 0.4782, 0.3991, 0.9488], ["O", 0.3056, 0.2015, 0.6012], ["Ba", 0.2403, 0.1304, 0.9893], ["O", 0.5247, 0.5293, 0.346], ["Ba", 0.0192, 0.6706, 0.4153], ["O", 0.4295, 0.7395, 0.9051], ["O", 0.1608, 0.235, 0.186], ["O", 0.3821, 0.3263, 0.176], ["Ti", 0.2046, 0.7794, 0.2251], ["O", 0.396, 0.9314, 0.6013], ["O", 0.4654, 0.2922, 0.3957], ["Ti", 0.1941, 0.388, 0.8292], ["O", 0.7202, 0.473, 0.6172], ["O", 0.7417, 0.34, 0.3214], ["O", 0.4625, 0.1839, 0.9939], ["O", 0.0219, 0.5708, 0.7675], ["Ti", 0.6363, 0.3793, 0.6966], ["O", 0.5575, 0.6066, 0.0296], ["O", 0.9667, 0.3553, 0.1884], ["Ba", 0.3641, 0.6604, 0.4225], ["O", 0.3194, 0.4499, 0.3724], ["O", 0.297, 0.7764, 0.0965], ["Ba", 0.2108, 0.8106, 0.8848], ["O", 0.5581, 0.915, 0.4199], ["O", 0.1179, 0.1217, 0.5312], ["O", 0.5926, 0.1855, 0.2045], ["Ti", 0.6746, 0.3108, 0.1866], ["O", 0.7615, 0.8222, 0.7276], ["O", 0.8934, 0.5077, 0.3945], ["Ti", 0.6985, 0.9082, 0.3647], ["O", 0.8921, 0.9236, 0.0624]]}, "run_times": ["r²SCAN and HSE06 on the channel's crystal in our DFT code (8 atoms): 8 s on 16 vCPUs (Intel Xeon).", "melt, quench and vibrations of the glass with PET-MAD, 6 runs (100 atoms): 1,839 to 3,179 s each on 4 vCPUs (AMD EPYC).", "r²SCAN relaxation of the glass in our DFT code, 6 runs (100 atoms): 161 to 1,033 s each on 16 vCPUs (AMD EPYC, Intel Xeon).", "levels of the glass in our DFT code, once with HSE06 and twice with dielectric-dependent PBE0, 6 runs (100 atoms): 462 to 707 s each on 16 vCPUs (AMD EPYC, Intel Xeon).", "melt and quench of the insulator on the channel with PET-MAD, 10 runs (270 atoms): 607 to 2,764 s each on 16 vCPUs (AMD EPYC, Intel Xeon).", "r²SCAN relaxation of the stack in our DFT code, 10 runs (366 atoms): 213 to 989 s each on 16 vCPUs (AMD EPYC, Intel Xeon)."]}